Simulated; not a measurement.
{"formula": "Ti2Se2S", "space_group": "R-3m", "property": "plasma frequency and Fermi velocity", "method": {"name": "r²SCAN+rVV10", "program": "The DFT code and BoltzTraP2 26.3.1", "known_error": "In our tests on 28 metals, its plasma frequencies missed the measured ones by 13% in the median and were mostly too high, most of all in the magnets Fe and FeSn, at 1.7 and 2.6 times the measured."}, "notes": ["BoltzTraP2 interpolated the bands from 1909 irreducible k-points. The sums over the Fermi surface are at 300 K, without spin–orbit coupling. The plasma frequency is Drude's, unscreened. All electrons are taken to have one mean free path λ, which isn't calculated. Correlations that make electrons heavier are left out."], "structure": {"cell": {"a": 3.527, "c": 26.632}, "sites": [["Ti", "6c", 0, 0, 0.3852], ["Se", "6c", 0, 0, 0.2237], ["S", "3a", 0, 0, 0]], "relaxed_in": "r²SCAN+rVV10", "starting_structure": "a calculated one from the Alexandria database"}, "values": {"plasma_frequency_eV": 3.01, "rms_fermi_velocity_1e5_m_per_s": 4.1, "resistivity_times_mean_free_path_1e-16_ohm_m2": 23.3, "lowest_plasma_frequency_eV": 1.6, "highest_plasma_frequency_eV": 3.51, "resistivity_times_mean_free_path_along_best_axis_1e-16_ohm_m2": 17.4, "resistivity_times_mean_free_path_along_worst_axis_1e-16_ohm_m2": 72.3}, "ground_state": {"method": "r²SCAN+rVV10", "program": "dft", "energy_above_hull_meV_per_atom": 73, "magnetic_order": "none"}, "notes_on_the_results": {"notes": ["The plasma frequency is 3.51 eV in the ab plane and 1.60 along c, with a root mean square of 3.01. On their own k-mesh, these sums have 0.39 states per eV and atom at the Fermi level.", "The resistivity times λ is 17.4 × 10⁻¹⁶ Ω m² in the ab plane and 72.3 along c, with a harmonic mean of 23.3."]}, "run_times": {"this_property": ["r²SCAN+rVV10 single point with band energies (5 atoms, 578 k-points, bands at 88 k-points): 12 s on 4 vCPUs (Intel Xeon).", "r²SCAN+rVV10 single point with band energies, 6 runs (5 atoms, 578 k-points): from 7 s (bands at 256 k-points) to 20 s (bands at 1,909 k-points) on 16 vCPUs, summing to 63 s.", "BoltzTraP2, band interpolation and Boltzmann transport, 4 runs (5 atoms, 3 bands): from 4 s (88 irreducible k-points) to 19 s (1,909 irreducible k-points) on 4 vCPUs (AMD EPYC), summing to 32 s.", "Together these used 20 vCPU-minutes."]}}